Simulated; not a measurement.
{"defect": "interstitial H", "place": "8.1 Å from the electrode's outer plane at interface 1, in the orthorhombic Hf₀.₅Zr₀.₅O₂", "stack": "orthorhombic Hf₀.₅Zr₀.₅O₂ between TiN(111) electrodes with 5.6 more O per nm²", "series": ["Interstitial H, in a stack of orthorhombic Hf₀.₅Zr₀.₅O₂ between TiN(111) electrodes with 5.6 more O per nm², by its depth", "Interstitials in the middle of the oxide, in a stack of orthorhombic Hf₀.₅Zr₀.₅O₂ between TiN(111) electrodes with 5.6 more O per nm², by the element", "Interstitial H in the middle of the oxide, for orthorhombic Hf₀.₅Zr₀.₅O₂ between electrodes, by the electrode"], "model": "The clean cell has 374 atoms and an area of 160 Å², with sides of 15.2 and 10.5 Å. It repeats the electrode and the oxide with no vacuum, so it's a shorted capacitor with two interfaces, whose outer planes of metal are 18.1 Å apart. The electrode is 7 atomic planes of rock-salt TiN(111), ending in Ti. It's strained by +1.6% and +1.3% in the plane, to fit the oxide, which has r²SCAN's lattice. The oxide has 9 O atoms beyond its formula for each interface. Its interior is polarised across the layers, from interface 2 towards interface 1, and its planes of Hf and Zr alternate. From interface 1 to 2, its planes of 12 cations have 20, 24, 25, 24, 24, 24 and 21 O atoms before, between and after them. The oxide's first layer at interface 1 is polarised the other way, which makes a head-to-head wall about 5 Å in, with an extra O atom. The learned potential PET-MAD annealed its faces from 2200 K, with springs that kept the electrode whole and the layers from mixing. r²SCAN took the lowest of 3 such stacks, tried 14 local disturbances on it (none of the last round lowered it by over 0.06 eV), and relaxed its atoms and period. It is one model, and a real interface has many structures. The Zr atoms at the head-to-head wall can trap electrons, which then count in the charge state of a defect beside them.", "method": "Plane-wave PAW DFT, with waves that fade out about a cutoff of 510 eV and end at 561, a shifted 2×2×1 k-mesh and 0.2 eV of Gaussian smearing, extrapolated to none. The meta-GGA r²SCAN and the screened hybrid HSE06 each relaxed all the atoms, and the meta-GGA LAK is a single point on r²SCAN's structures. Each functional's last run had a search for lower electronic states, and a free spin unless a note says otherwise. A hybrid gives the oxide the widest gap of these, and is the least suited to the metal. The learned potential PET-MAD relaxed 25 starts at this site. r²SCAN relaxed 3 of the resulting forms, and then the lowest with its ions moved as for a higher and a lower charge. HSE06 began from r²SCAN's lowest, from any near rival of another charge, and with those moves if a level lay near the Fermi level. Before r²SCAN's lowest form was chosen, another learned potential relaxed 64 distortions of the best so far, which gave no new form to try. The lattice is the clean stack's. Every formation energy includes r²SCAN's step to a 4×4×1 mesh, which is +0.00 eV. The oxide's band edges are its bulk's in the same functional, lined up by the potential at its inner atoms. The cell is neutral, so any charge on the defect comes from the electrodes, whose Fermi level sets it. Every value is for this cell's 6.3 × 10¹³ defects per cm², with no correction to a lone defect. Inside the oxide that density favours smaller charges, lowers a positive defect's levels and raises a negative one's. No value has vibrations or temperature.", "known_errors": "Against 10 measured barriers for electrons, in stacks with stoichiometric interfaces, HSE06 was 1.34 eV off on average (42% of their size), mostly too low. That failed our check, as it did no better between like cases than predicting no change. Against 8 measured barriers for electrons, in stacks with oxidised interfaces, HSE06 was 0.80 eV off on average (25% of their size), mostly too low. That failed our check, as it did no better between like cases than predicting no change. A defect's shift of the barrier had the measured sign in 9 of 9 cases in HSE06, as a median over sites, though 7 of those medians were under 0.1 eV. No formation energy or size of a shift was checked. Where this model's barriers differ from a real gate's, a defect inside the oxide can take another charge there, and its energy differs by about its charge times that. In r²SCAN, doubling the cell's area (at one k-point) lowered the formation energies of charged defects inside the oxide by 0.07 to 0.21 eV in HfO₂ (four cases, averaging 3.5% of their mean size) and by 0.4 to 0.5 eV in SiO₂ (three, 23%). It moved two in amorphous Al₂O₃ by −0.1 and +0.7 eV, the second of which had rebuilt the small cell's glass, and two at an interface by up to 0.06 eV. A harder search, from other random starts, agreed within 0.02 eV in 22 of 23 sampled cases, and lowered one O vacancy in a glass by 1.4 eV (23%). Both used only PET-MAD. Further starts from another learned potential lowered 5 of 50 cases by over 0.1 eV, by a median of 0.4 eV (19%) and up to 4.8, and the method says whether this case had those. No search annealed, so a lower form can still be missed, above all in a glass.", "notes": ["In LAK and r²SCAN the oxide's inner atoms hold a little charge at the Fermi level, in the tails of the electrode's states or in states of their own.", "The clean oxide has filled states of its own in its gap, 1.1 eV under the Fermi level in r²SCAN.", "With a free spin HSE06 makes a false magnet of this electrode (0.19 μB on its average atom), so its values here have no spin.", "Only places within 3 to 4 Å of one void were tried."], "conventions": "A formation energy exchanges atoms with H₂ molecules. Edges and peaks count from the Fermi level, and the near atoms' places from the defect, with z rising through the oxide from interface 1 to 2. The barrier runs from the Fermi level to the oxide's conduction edge, and HSE06's is for its own relaxed stack. The bands' shift fades towards a far electrode because the two are shorted. A peak is one in the density of Kohn–Sham states on the oxide's atoms near the defect, between −5 and +2.8 eV, and isn't a charge transition level. An orbital of both spins that lay wholly on those atoms would count as two states. The defect's charge state counts from the clean site, and is inferred from the count of electrons, the spin and the electrode's gain of Bader electrons, where those agree. Other charge states are given if they were found within 0.7 eV in r²SCAN, or 0.35 in HSE06. The electrode's gain is a tenth to four fifths of the charge, since the oxide's polarisation offsets part of it, and its outer layer can take part.", "formation_energy_eV": {"HSE06": 0.05, "LAK": 0.14, "r²SCAN": 0.09}, "inferred_charge_state": {"HSE06": "−1", "LAK": "−1", "r²SCAN": "−1"}, "electron_barrier_of_the_clean_interface_eV": {"HSE06": 0.44, "LAK": 0.12, "r²SCAN": 0.15}, "agreement_of_the_functionals": {"formation_energy": "within 0.05 eV of zero in some, with a spread of 0.09 eV"}, "relaxed_structure": {"HSE06": {"bonds_angstrom": {"H375": {"Zr268": 2.0, "Hf229": 2.04}}, "largest_move_of_a_host_atom_angstrom": {"within 5 Å": 0.31, "beyond": 0.06}, "near_atoms_angstrom": {"H375": [0.0, 0.0, 0.0], "Zr268": [-0.26, -0.16, 1.97], "Hf229": [-0.32, 1.97, -0.42], "O220": [1.14, 0.54, -1.77], "O242": [-1.83, 0.9, 0.86], "O255": [0.7, 1.65, 1.37], "O256": [1.51, -1.03, 1.42], "O245": [-1.32, -1.84, 0.78], "Hf232": [2.41, -0.52, -0.44], "O205": [-1.65, 0.89, -1.75], "O210": [-1.25, -1.6, -1.78], "Hf228": [-2.62, -0.6, -0.49], "O219": [1.32, -2.18, -1.08], "Zr196": [-0.27, -0.04, -3.15], "Hf230": [-0.36, -3.19, -0.53], "O217": [1.32, 3.04, -1.06], "O246": [3.4, 0.88, 0.78]}}, "r²SCAN": {"bonds_angstrom": {"H375": {"Zr268": 2.0, "Hf229": 2.04, "Hf232": 2.45}}, "largest_move_of_a_host_atom_angstrom": {"within 5 Å": 0.34, "beyond": 0.06}}}, "other_minima_without_the_electronic_search": {"r²SCAN": [{"eV_higher": 2.07, "bonded_to": "one Hf, one O and one Zr"}]}, "electrons": {"HSE06": {"oxide_edges_nearest_the_defect_in_the_clean_stack_eV": {"valence": -4.89, "conduction": 0.67}, "those_edges_as_the_layer_of_defects_shifts_them_eV": {"valence": -4.77, "conduction": 0.8}, "peaks_that_it_adds_in_that_gap": [{"eV": -3.88, "state": "filled", "states_on_the_near_atoms": 1.7, "mostly_on": ["H375", "O242", "O255"]}], "bader_electrons_gained_by_the_electrode": -0.41, "bader_charges": {"H375": -0.54, "Zr268": 2.67, "Hf229": 2.68}, "their_changes_from_the_clean_stack": {"Zr268": -0.06, "Hf229": -0.02}, "shift_of_the_oxide's_bands_eV_by_distance_from_that_interface": {"4 Å": 0.09, "6 Å": 0.11, "9 Å": 0.12, "12 Å": 0.12, "15 Å": 0.08}}, "LAK": {"oxide_edges_nearest_the_defect_in_the_clean_stack_eV": {"valence": -4.19, "conduction": 0.39}, "those_edges_as_the_layer_of_defects_shifts_them_eV": {"valence": -4.08, "conduction": 0.5}, "peaks_that_it_adds_in_that_gap": [{"eV": -3.45, "state": "filled", "states_on_the_near_atoms": 1.7, "mostly_on": ["H375", "O255", "O242"]}], "bader_electrons_gained_by_the_electrode": -0.36, "bader_charges": {"H375": -0.58, "Zr268": 2.67, "Hf229": 2.7, "Hf232": 2.78}, "their_changes_from_the_clean_stack": {"Zr268": -0.05, "Hf229": -0.02, "Hf232": 0.0}, "spin_on_the_near_atoms_muB": 0.0, "shift_of_the_oxide's_bands_eV_by_distance_from_that_interface": {"4 Å": 0.07, "6 Å": 0.09, "9 Å": 0.11, "12 Å": 0.11, "15 Å": 0.07}}, "r²SCAN": {"oxide_edges_nearest_the_defect_in_the_clean_stack_eV": {"valence": -4.04, "conduction": 0.41}, "those_edges_as_the_layer_of_defects_shifts_them_eV": {"valence": -3.94, "conduction": 0.51}, "peaks_that_it_adds_in_that_gap": [{"eV": -3.27, "state": "filled", "states_on_the_near_atoms": 1.7, "mostly_on": ["H375", "O255", "O242"]}], "bader_electrons_gained_by_the_electrode": -0.35, "bader_charges": {"H375": -0.55, "Zr268": 2.63, "Hf229": 2.64, "Hf232": 2.73}, "their_changes_from_the_clean_stack": {"Zr268": -0.06, "Hf229": -0.02, "Hf232": 0.0}, "spin_on_the_near_atoms_muB": 0.0, "shift_of_the_oxide's_bands_eV_by_distance_from_that_interface": {"4 Å": 0.07, "6 Å": 0.09, "9 Å": 0.11, "12 Å": 0.11, "15 Å": 0.07}}}, "run_times": ["search of the defect's forms with the learned potential PET-MAD (375 atoms): 539 s on 16 vCPUs (Intel Xeon).", "relaxation with r²SCAN, 6 runs (374 to 375 atoms): 123 to 2,870 s each on 32 vCPUs (AMD EPYC).", "single point with r²SCAN, 4 runs (374 to 375 atoms): 651 to 1,743 s each on 32 vCPUs (AMD EPYC).", "relaxations with a learned potential, and not DFT (375 atoms): 16 s on one shared H100.", "single point with HSE06, 4 runs (374 to 375 atoms): 132 to 2,319 s each on one H200.", "relaxation with HSE06, 2 runs (374 to 375 atoms): 50 to 85 s each on one H100.", "single point with LAK, 2 runs (374 to 375 atoms): 1,137 to 2,072 s each on 32 vCPUs (AMD EPYC)."]}